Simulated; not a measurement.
{"formula": "K6MnSe4", "space_group": "P6_3mc", "property": "effective masses", "method": {"name": "r²SCAN+rVV10 without spin–orbit coupling or phonons, as the bare bands' conductivity masses, averaged over each edge's carriers at 300 K", "program": "The DFT code and BoltzTraP2 26.3.1", "known_error": "We have no test on magnets or on bands as narrow as its holes', whose masses depend strongly on the functional, and whose real carriers often hop as small polarons."}, "notes": ["A carrier's mass is the harmonic mean over directions.", "The distance to the next band is the least at one k-point, among the states within 0.1 eV of the edge.", "The moments are held in their order, which a real crystal may have lost at 300 K. Another order, even of nearly the same energy, can halve or double a heavy mass.", "The remaining notes are on the crystal's structure and ground state.", "Without a U, the gap in r²SCAN+rVV10 of a compound with moments on an open d shell can be several times too narrow.", "r²SCAN+rVV10 can choose the wrong magnetic order, or give one to a crystal that really has none."], "structure": {"cell": {"a": 10.207, "c": 7.835}, "sites": [["K", "6c", 0.1472, 0.8528, 0], ["K", "6c", 0.4732, 0.5268, 0.3186], ["Mn", "2b", "1/3", "2/3", 0.7016], ["Se", "2b", "1/3", "2/3", 0.0299], ["Se", "6c", 0.1948, 0.8052, 0.601]], "relaxed_in": "r²SCAN+rVV10", "starting_structure": "a measured one from the Crystallography Open Database"}, "values": {"electron_mass_mₑ": 0.41, "electron_masses_by_direction_mₑ": {"in the ab plane": 0.39, "along c": 0.44}, "electron_density_of_states_mass_mₑ": 0.39, "effective_density_of_conduction_states_at_300_K_per_cm3": 6.1e+18, "conduction_bottom_at": "Γ", "distance_to_the_next_conduction_band_of_its_spin_eV": 1.07, "hole_mass_mₑ": 5.2, "hole_masses_by_direction_mₑ": {"in the ab plane": 44, "along c": 1.9}, "hole_density_of_states_mass_mₑ": 7.8, "effective_density_of_valence_states_at_300_K_per_cm3": 5.5e+20, "valence_top_at": "K", "distance_to_the_next_valence_band_of_its_spin_eV": 0.0}, "ground_state": {"method": "r²SCAN+rVV10", "program": "dft", "energy_above_hull_meV_per_atom": 0, "magnetic_order": "antiferromagnetic"}, "notes_on_the_results": {"notes": ["The remaining notes are on the crystal's structure and ground state.", "The spins lie 7.1 Å or more apart and hardly couple, so they would be paramagnetic at all but the lowest temperatures."]}, "run_times": {"this_property": ["r²SCAN+rVV10 single point with band energies, 5 runs (22 atoms, 80 k-points, spin-polarised): from 47 s (bands at 18 k-points) to 4.5 min (bands at 320 k-points) on 16 vCPUs (AMD EPYC), summing to 12 min.", "BoltzTraP2, band interpolation and Boltzmann transport (22 atoms, 8 bands, 113 irreducible k-points): 4 s on 4 vCPUs (Intel Xeon).", "Together these used 3.3 vCPU-hours."]}}